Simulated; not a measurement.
{"formula": "Ti2MoC3", "space_group": "Pnma", "property": "surface energy and work function", "of": {"face": "(0 0 1)", "termination": "half a plane of Ti2C2, with Mo at 1.43 Å beneath it as cut"}, "method": {"name": "r²SCAN on a slab", "program": "dft", "known_error": "In our r²SCAN tests, work functions were 0.2 eV too low on average and up to 0.7 (37 faces of 16 crystals), and five elements' mean surface energies within 21% of measurement; compounds' are untested."}, "notes": ["The surface stress is rough: in our test on one face of a metal, it went from 0.8 to 1.9 N/m with the mesh and the thickness.", "The cut leaves half of one plane on each side, and a face that ends in a whole plane can have very different values.", "The cut breaks 30.2 Ti–Ti (3.05 to 3.07 Å), 22.6 Ti–C (2.15 to 2.18 Å), 22.6 Ti–Mo (2.99 to 3.01 Å) and 7.5 Mo–C (2.08 Å) bonds per nm², for the two new faces together.", "The slab is bare and stoichiometric. A learned potential (PET-OMat) chose its cut and starting positions, from which r²SCAN relaxed it. A reconstruction may have been missed, and no other thickness was tried."], "values": {"surface_energy_J_per_m2": 2.45, "work_function_eV": 3.44, "tensile_surface_stress_averaged_over_directions_N_per_m": 1.3, "outer_atoms_move_out_from_slab_middle_A": {"C": -0.14, "Ti": -0.2}}, "structure": {"cell": {"a": 6.128, "b": 4.327, "c": 9.186}, "sites": [["Ti", "4c", 0.1211, 0.25, 0.249], ["Ti", "4c", 0.1261, 0.25, 0.5808], ["Mo", "4c", 0.1311, 0.25, 0.9067], ["C", "4c", 0.3733, 0.25, 0.4156], ["C", "4c", 0.3756, 0.25, 0.0835], ["C", "4c", 0.3762, 0.25, 0.7495]], "relaxed_in": "r²SCAN", "starting_structure": "a calculated one from the Alexandria database", "slab": {"atoms": 48, "thickness_A": 18.4, "surface_cell": {"a": 4.33, "b": 6.13, "gamma": 90.0}}}, "ground_state": {"method": "r²SCAN", "program": "dft", "energy_above_hull_meV_per_atom": 78, "magnetic_order": "none"}, "notes_on_the_results": {"notes": ["The remaining notes are on the crystal's structure and ground state.", "The crystal lies 78 meV per atom above another structure of this formula, one from our own calculations in space group P6_3/mmc."]}, "run_times": {"this_property": ["The learned potential PET-OMat, first guess at the structure, which DFT may not use (24 atoms): 8 s on 4 vCPUs (AMD EPYC).", "The learned potential PET-OMat, screening and relaxations of candidate slabs, 4 runs: from 39 s (at most 112 atoms, 1 face) to 2.0 min (at most 112 atoms, 12 faces) on 16 vCPUs, summing to 4.4 min.", "r²SCAN relaxation in a fixed cell (72 atoms, 24 k-points, cell with vacuum, 6 steps): 54 s on 16 vCPUs (AMD EPYC).", "r²SCAN single point, 2 runs: 3 s (24 atoms, 810 k-points) and 4 s (72 atoms, 54 k-points, cell with vacuum) on one H100 GPU.", "r²SCAN relaxation in a fixed cell, 2 runs (48 atoms, cell with vacuum): 54 s (36 k-points, 6 steps) and 90 s (54 k-points, 7 steps) on 16 vCPUs (AMD EPYC).", "r²SCAN single point, 4 runs: from 22 s (24 atoms, 858 k-points) to 66 s (48 atoms, 117 k-points, cell with vacuum) on 16 vCPUs (AMD EPYC), summing to 3.0 min.", "Together these used 2.8 vCPU-hours and 7 s of an H100.", "These runs were for 3 cuts of its faces together."]}}